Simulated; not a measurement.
{"formula": "Ti10NiSb5", "space_group": "I422", "property": "electric field gradients and quadrupole couplings", "method": {"name": "r²SCAN", "program": "our DFT code", "known_error": "In our tests on 74 crystals, 83 quadrupole couplings of various elements lay typically 10% from the measured ones, and within 25% four times in five, though small ones can be far off."}, "notes": ["The gradients are for atoms at rest. Vzz is the tensor's principal value of largest size. A coupling is the size of eQVzz/h, for the isotope's tabulated quadrupole moment Q (Stone, IAEA, INDC(NDS)-0833, 2021). A site's number counts its element's sites in the structure's order.", "Spin–orbit coupling is left out, which can move the gradients at and beside Sb. In our tests it moved some heavy elements' by next to nothing, and Bi's in Bi₂Se₃ by over half.", "The gradient at Ni is less sure than the known error says. In our repeats of gradients over 0.3 × 10²¹ V/m² that passed our other checks, our DFT code's and VASP's sizes differed by over a quarter at 17 of 48 sites of Ni and 12 of 44 of Ir, against 4% of all others."], "caution": "Some of these results are doubtful; see the notes after them.", "values": {"sites": {"Ti1": {"Vzz_1e21_V_per_m2": -2.32, "asymmetry": 0.1, "isotope": "49Ti", "quadrupole_coupling_size_MHz": 13.9, "highest_NQR_line_MHz": 2.97}, "Ti2": {"Vzz_1e21_V_per_m2": -2.28, "asymmetry": 0.41, "isotope": "49Ti", "quadrupole_coupling_size_MHz": 13.6, "highest_NQR_line_MHz": 2.87}, "Ni": {"Vzz_1e21_V_per_m2": 3.86, "asymmetry": 0.0, "isotope": "61Ni", "quadrupole_coupling_size_MHz": 15.1, "highest_NQR_line_MHz": 7.57}, "Sb1": {"Vzz_1e21_V_per_m2": 6.37, "asymmetry": 0.0, "Vzz_axis": "along c (towards a neighbouring Ni)", "isotope": "121Sb", "quadrupole_coupling_size_MHz": 83.7, "highest_NQR_line_MHz": 25.1}, "Sb2": {"Vzz_1e21_V_per_m2": 12.3, "asymmetry": 0.71, "Vzz_axis": "at 62° to its shortest bond (to Ti)", "isotope": "121Sb", "quadrupole_coupling_size_MHz": 162, "highest_NQR_line_MHz": 45.0}}}, "structure": {"cell": {"a": 10.461, "c": 5.193}, "sites": [["Ti", "4c", 0, 0.5, 0], ["Ti", "16k", 0.0755, 0.2193, 0.2415], ["Ni", "2a", 0, 0, 0], ["Sb", "2b", 0, 0, 0.5], ["Sb", "8j", 0.1635, 0.6635, 0.25]], "relaxed_in": "r²SCAN", "starting_structure": "a calculated one, made by putting other elements into a structure from the Materials Project or the Crystallography Open Database and relaxing it with the learned potential PET-OMat"}, "ground_state": {"method": "r²SCAN", "program": "our DFT code", "energy_above_hull_meV_per_atom": 0, "magnetic_order": "none"}, "notes_on_the_results": {"notes": ["By Löwdin's projections, Sb1's p orbital along the axis of Vzz holds 1.27 electrons, and the two across it 1.31 each on average; Sb2's p orbital along the axis of Vzz holds 1.26 electrons, and the two across it 1.31 each on average. These counts move charge from anions to cations, so they compare only between sites with like neighbours, and to about 0.03 electron. In our tests an imbalance of under 0.2 electron followed the gradient poorly.", "At Ti1, Ti2 and Ni, a coarser mesh of k-points may change the gradient by up to a quarter, or by 0.04 × 10²¹ V/m² where it is small."]}, "run_times": {"this_property": ["Our DFT code, r²SCAN single point with electric field gradients (16 atoms, 648 k-points): 41 s on 16 vCPUs (Intel Xeon).", "Our DFT code, r²SCAN single point with electric field gradients (16 atoms, 320 k-points): 59 s on 4 vCPUs (AMD EPYC).", "Our DFT code, r²SCAN single point (16 atoms, 320 k-points): 88 s on 4 vCPUs (AMD EPYC).", "Together these used 21 vCPU-minutes."]}}